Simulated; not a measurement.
{"series": "the Al 2p line of Al that is bonded to four O and one As at an interface, from that of the amorphous Al₂O₃ there, by the stack", "what_changes": "the stack, and the atom's own place and strain", "about": "These values are gathered from the members' own records, and the series may have further members that aren't given here. A pair of members is compared in the methods that have both. The methods disagree on it if two put it in opposite orders, each by more than any stated margin, and it's otherwise too close to tell if one is within that margin. Signs are counted likewise. A percentage is null where the mean size is within the margin. Agreement between methods doesn't show that they're right.", "quantities": [{"quantity": "its shift, in eV", "methods_and_checks": ["XPS binding energies by ΔSCF in VASP 6.6.1, with plane waves to 420 eV and PAW potentials, in the screened hybrid HSE06, the meta-GGA r²SCAN and the GGA PBEsol, each self-consistent. A binding energy is the total energy with one core electron taken from one atom, less the ground state's, with the atoms held. The valence electrons relax about the hole. The hole is spherical and has no spin, and the other core electrons are frozen, so there are no multiplets, spin–orbit splittings, satellites or widths. The structures were relaxed beforehand in our DFT code's HSE06. The runs have the one k-point (¼, ¼, ¼). The electron leaves the cell, and the hole's periodic images are removed by this study's own solution of Komsa and Pasquarello's model, with the layers' calculated optical permittivities. That leaves a lone hole at its nearest interface, with the thick layer on each side going on for ever, and with any layer of under 8.5 Å between them as it is. No layer has free carriers. Each binding energy is calculated as a difference from the same line in a gas, and put on an absolute scale by the measured Al 2p at 79.33 eV in Al(C₅H₇O₂)₃ (as given in Schaaf, Lawrence Berkeley Laboratory preprint LBL-4176, 1975, on an old scale that is probably about 0.2 eV low). A shift uses no measured value. The valence edge of In₀.₅Ga₀.₅As is its bulk's, at the layer's middle in the clean stack, in each functional's own bands, and a crystal's includes spin–orbit coupling. Its distance from this cell's last filled level is our DFT code's, with r²SCAN's for PBEsol. A measurement from the Fermi level is higher by that level's height over the edge. Against measurements, this study's HSE06 values (r²SCAN's at metals) were off on average by 0.32 eV (28.4%) in 55 shifts of atoms at interfaces or defects (with the right sign in 50 of the 51 of 0.3 eV or more), 0.33 eV (12.1%) in 16 shifts between layers (with the right sign in 16 of the 16 of 0.3 eV or more) and 0.42 eV (42% of a typical shift of 1 eV) in 38 lines counted from another element's or from a metal's Fermi level. Our marks are 25% with nine right signs in ten for each of the first two groups, and 0.5 eV for the third. By those, the first misses. Without GeO₂'s values, whose miss led us to change Ge's PAW file, the first group was 0.29 eV (26.6%) off, and the first misses. 49 more measured values have no calculated one. A measured peak's assignment to a bonding is itself often inferred, and some were measured on another shell, as Ga's and Ge's 3d. As a test of the frozen core, HSE06's shifts between gas molecules were set against all-electron ΔSCF in PySCF: Al 2p was, on average over 2 shifts, 0.15 eV (12%) off. Each value is one atom's, in one small model, and atoms of one bonding differ by a few tenths of an eV in a glass. The core is frozen but for the hole."], "members": [{"member": "Al147 in a stack of Al₂O₃ on As-terminated In₀.₅Ga₀.₅As(001), 1.3 Å into the amorphous Al₂O₃ from interface 2", "note": "Its faces' As was allowed to bond to the film's metal but not to O, which sets a large dipole. Seven As atoms there are threefold. In HSE06 the film's bands, and probably its defects' levels with them, lie 1.7 eV lower against the channel than on a cation-terminated (001) face, and the barrier for electrons is 1.1 eV in place of 2.8. Measured barriers are nearer the latter.", "HSE06": -0.64, "r²SCAN": -0.68, "PBEsol": -0.65}, {"member": "Al163 in a stack of Al₂O₃ on In₀.₅Ga₀.₅As(110), 1.7 Å into the amorphous Al₂O₃ from interface 1", "note": "Its faces' As was allowed to bond to the film's metal but not to O, which sets a large dipole. Six As and two Ga atoms there are threefold. In HSE06 the film's bands, and probably its defects' levels with them, lie 1.5 eV lower against the channel than on a cation-terminated (001) face, and the barrier for electrons is 1.2 eV in place of 2.8. Measured barriers are nearer the latter.", "HSE06": -0.8, "r²SCAN": -0.81, "PBEsol": -0.77}], "agreement": {"margin": 0.1, "all methods": {"on_each_member's_sign": {"agree": 2, "disagree": 0}, "on_each_pair's_order": {"agree": 1, "disagree": 0}}, "r²SCAN against HSE06": {"on_each_member's_sign": {"agree": 2, "disagree": 0}, "on_each_pair's_order": {"agree": 1, "disagree": 0}, "mean_difference": -0.025, "mean_absolute_difference_as_percent_of_the_mean_size": 3.5, "mean_absolute_difference_in_changes_between_members_as_percent_of_their_mean_size": 18.8}, "PBEsol against HSE06": {"on_each_member's_sign": {"agree": 2, "disagree": 0}, "on_each_pair's_order": {"agree": 1, "disagree": 0}, "mean_difference": 0.01, "mean_absolute_difference_as_percent_of_the_mean_size": 2.8, "mean_absolute_difference_in_changes_between_members_as_percent_of_their_mean_size": 25.0}}}]}